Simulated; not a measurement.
{"subject": "Diffusion of one Hf adatom on bare TiN(100)", "series": ["Adatoms on bare TiN(100), in which the adatom changes", "Hf adatoms on bare faces of compounds and semiconductors, in which the substrate changes"], "substrate": "The cell has Ti₃₆N₃₆ and one adatom, in 8.96 × 8.96 Å at 90°, and is 21.9 Å high. The slab was cut from the bulk crystal, with 4 atomic layers. The lowest 2 are held at the bulk's places. Its lattice constants are r²SCAN+rVV10's. The clean slab was relaxed in each semilocal method, also from one random shake, which found nothing lower by over 0.02 eV.", "method": {"r²SCAN+rVV10": "Plane-wave PAW in the DFT code, with a cutoff of 510 eV (the middle of a smooth one), 4 × 4 k-points shifted off Γ, Gaussian smearing of 0.15 eV extrapolated to zero, and a dipole correction. Spin is collinear, with a free moment. Each site and saddle is converged to 0.03 eV/Å on DFT's own forces, and each saddle's DFT curvature along its path is negative or nearly zero, unless a doubt says otherwise. Forces had an SCF tolerance of 1e-6 eV an atom, which is looser than the default. Each energy had the default, and the program's search for lower electronic states.", "rev-vdW-DF2": "Converged in the same way in the same cell, with a cutoff of 510 eV. Its points began at r²SCAN+rVV10's, and it had no search of its own for other sites or paths.", "RPBE": "Converged in the same way in the same cell, with a cutoff of 510 eV. Its points began at r²SCAN+rVV10's, and it had no search of its own for other sites or paths.", "search": "The learned potential PET-MAD-S v1.6.0, corrected to this case's 11 r²SCAN+rVV10 points, proposed the structures. From 6 unlike places it found 2 sites and traced 2 paths between sites. Exchange with the surface's atoms isn't covered. Every energy here is DFT's, but which sites a saddle joins, and the stability of each point in other directions, rest on that corrected potential.", "left_out": "The energies have no zero-point or thermal part, and no spin–orbit coupling. The cell is neutral, and the surface has no defects but those named."}, "known_errors": ["Against 87 measured barriers on flat faces, mostly of metals, r²SCAN+rVV10's median error is 26% (0.08 eV), more often too high than too low, which misses our mark of 20%. Between cases that share an adatom or a substrate and differ by over 0.1 eV, it has the right order in 169 of 186 pairs, with a mean error of 47% of the mean difference. The measurements have errors too, and those of different laboratories sometimes differ severalfold. Only 9 of them aren't on metals (Ge(001), Si(001), TiO2(110), graphene), and there the median error is 31% (0.09 eV), or 26% in PBEsol.", "Against 26 measured adsorption energies of metal atoms, nearly all on metals, r²SCAN+rVV10's median error is 26% (0.53 eV; always guessing the measured median gives 15%), and it binds too strongly in 21. That misses our mark of 10%.", "A harder search from other starts, begun on another potential, was made for 19 random cases of this sort (4 slower ones, on the less symmetric faces above all, had not ended, and may do worse). It changed 1 of 18 barriers by over 0.03 eV (+0.12 eV), and 3 more had a value in only one of the searches. Rearranged structures are only met by chance, and it met one over 0.1 eV below the usual search's lowest in 4 of those cases. In one its lowest site was 0.1 eV (3%) lower.", "Thicker or wider slabs of this sort weren't tried with an adatom."], "meanings": "An adsorption energy is from the clean slab and the free atom, and is negative where the atom binds. A barrier for hopping is the highest saddle on the lowest route that was found from the adatom's lowest site to a copy of it, less that site's energy. A structure counts as rearranged, and not as a site, if an atom of the slab has left its place, or if the adatom lies over 2 Å below where it would touch the slab from above (by covalent radii).", "doubts": ["Some of these results are doubtful; see the notes after them."], "energies_eV": {"barrier for hopping, in the easiest direction": {"r²SCAN+rVV10": 0.337, "rev-vdW-DF2": 0.161, "RPBE": 0.216}, "adsorption energy": {"r²SCAN+rVV10": -3.868, "rev-vdW-DF2": -3.841, "RPBE": -3.008}}, "agreement_between_methods": ["The barrier for hopping spans 0.176 eV among these 3 methods, or 74% of their mean size.", "The adsorption energy spans 0.860 eV among these 3 methods, or 24% of their mean size.", "They agree on the sign of each energy that more than one of them gives."], "rates_per_second": {"about": "At 25, 100, 250 and 400 °C, for crossing one copy of that saddle from the site that its barrier counts from, by transition-state theory with no tunnelling or recrossing. Every method takes r²SCAN+rVV10's prefactors, which treat the adatom alone, on a held slab, as a quantum harmonic oscillator. The prefactors haven't been checked against measurements, and an error of 0.1 eV in a barrier changes a rate 49-fold at 25 °C and 5.6-fold at 400 °C.", "hopping, in the easiest direction": {"prefactor": "1.0e12, 1.0e12, 1.0e12, 1.0e12 (from vibrations of 1.7, 1.7 and 5.1 THz at the site, and 2.8 and 5.1 THz across the saddle)", "note": "The barrier is under 3 kT from 400 °C in rev-vdW-DF2. The motion is then no longer by separate hops, and the rate is only a scale.", "r²SCAN+rVV10": "2.1e6, 2.9e7, 5.8e8, 3.1e9", "rev-vdW-DF2": "2.0e9, 6.9e9, 2.9e10, 6.4e10", "RPBE": "2.3e8, 1.2e9, 8.6e9, 2.5e10", "fastest_over_slowest": "9.4e2, 2.4e2, 50, 21"}}, "routes_in_r²SCAN+rVV10": {"barrier for hopping, in the easiest direction": "Routes of this height span the whole plane. On the corrected potential one of them has 2 moves, of 1.5 and 1.5 Å, and advances by (0.0, -3.0) Å."}, "sites_and_saddles_in_r²SCAN+rVV10": {"lowest site": {"nearest_neighbours_A": "1 N at 1.99, 2 Ti at 3.01, 2 Ti at 3.02", "height_over_the_clean_slab's_outermost_atom_A": 1.97, "most_displaced_atom_of_the_slab": "Ti, by 0.11 Å", "adatom's_Bader_charge_e": 0.4, "adatom's_Hirshfeld_moment_muB": 0.76, "cell's_moment_muB": 1.76, "change_in_the_work_function_eV": -0.01, "atoms_around_the_adatom_A": "Hf 0.00 0.00 0.00; N 0.00 0.00 -1.99; Ti 1.55 1.55 -2.07; Ti 1.55 -1.55 -2.07; Ti -1.55 -1.55 -2.07; Ti -1.55 1.55 -2.07; N 3.01 0.00 -2.00; N 0.00 -3.01 -2.00; N 0.00 3.01 -2.00; N -3.01 0.00 -2.00; Ti 0.00 0.00 -4.03"}, "saddle of the hop": {"energy_over_the_lowest_site_eV": 0.337, "nearest_neighbours_A": "1 N at 2.01, 2 Ti at 2.66", "height_over_the_clean_slab's_outermost_atom_A": 1.87, "most_displaced_atom_of_the_slab": "Ti, by 0.16 Å", "adatom's_Bader_charge_e": 0.59, "adatom's_Hirshfeld_moment_muB": 0.0, "change_in_the_work_function_eV": 0.12, "adatom's_rough_share_of_the_motion_along_the_path": 0.85, "atoms_around_the_adatom_A": "Hf 0.00 0.00 0.00; N 0.91 0.00 -1.79; Ti -0.59 1.64 -2.00; Ti -0.59 -1.64 -2.00; N -1.97 0.00 -1.79; Ti 2.51 -1.54 -1.99; Ti 2.51 1.54 -1.99; N 0.97 -3.02 -1.90; N 0.97 3.02 -1.90; Ti 0.94 0.00 -3.93; N -2.05 -3.02 -1.88; N -2.05 3.02 -1.88"}, "other site 1": {"energy_over_the_lowest_site_eV": 0.182, "nearest_neighbours_A": "2 N at 2.12, 2 Ti at 2.56", "height_over_the_clean_slab's_outermost_atom_A": 1.75, "most_displaced_atom_of_the_slab": "Ti, by 0.20 Å", "adatom's_Bader_charge_e": 0.8, "adatom's_Hirshfeld_moment_muB": 0.0, "change_in_the_work_function_eV": -0.02, "atoms_around_the_adatom_A": "Hf 0.00 0.00 0.00; N -1.40 0.00 -1.58; N 1.41 0.00 -1.58; Ti 0.00 1.70 -1.92; Ti 0.00 -1.70 -1.91; N -1.52 3.03 -1.78; N -1.52 -3.03 -1.78; N 1.52 3.03 -1.78; N 1.52 -3.03 -1.78; Ti -3.02 1.51 -1.88; Ti -3.02 -1.52 -1.88; Ti 3.02 1.51 -1.88; Ti 3.02 -1.52 -1.88; Ti -1.47 0.00 -3.81; Ti 1.47 0.00 -3.81"}}, "clean_surface": {"work_function_eV": {"r²SCAN+rVV10": 2.79, "rev-vdW-DF2": 3.18, "RPBE": 2.71}, "top_layer's_d_band_centre_from_the_Fermi_level_eV": {"r²SCAN+rVV10": {"Ti": 0.83}}}, "free_atom": {"moment_muB": {"r²SCAN+rVV10": 2.0, "rev-vdW-DF2": 2.0, "RPBE": 2.0}}, "notes_on_the_results": {"doubts": ["For the lowest site, saddle of the hop and other site 1, the program warned in r²SCAN+rVV10 that some electron density remains in the middle of the vacuum.", "For the clean slab, the program warned in r²SCAN+rVV10 that it couldn't rule out a lower magnetic state.", "For the lowest site, saddle of the hop and other site 1, the program warned in rev-vdW-DF2 that some electron density remains in the middle of the vacuum.", "For the lowest site, saddle of the hop and other site 1, the program warned in RPBE that some electron density remains in the middle of the vacuum."]}, "run_times": ["r²SCAN+rVV10 relaxation of a clean slab (72 atoms): 568 s on 16 vCPUs (AMD EPYC).", "search for sites and paths on the learned potential PET-MAD-S v1.6.0 (73 atoms): 78 s on 8 vCPUs (AMD EPYC).", "r²SCAN+rVV10 single points that steer the search in the DFT code, 2 runs (73 atoms): 438 to 3,676 s each on 16 vCPUs (Intel Xeon, Intel Xeon 6975P-C).", "search for sites and paths on the learned potential PET-MAD-S v1.6.0, corrected to the DFT points so far, 2 runs (73 atoms): 93 to 134 s each on 8 vCPUs (AMD EPYC).", "r²SCAN+rVV10 points that settle a minimum, and its search for lower states, in the DFT code, 2 runs (73 atoms): 488 to 700 s each on 16 vCPUs (AMD EPYC, Intel Xeon 6975P-C).", "r²SCAN+rVV10 points that settle a saddle, and its search for lower states, in the DFT code (73 atoms): 2,852 s on 16 vCPUs (Intel Xeon).", "r²SCAN+rVV10 single point of a clean slab, with the search for lower states, in the DFT code (72 atoms): 603 s on 16 vCPUs (AMD EPYC).", "r²SCAN+rVV10 states of a free atom in the DFT code (1 atoms): 101 s on 8 vCPUs (AMD EPYC).", "r²SCAN+rVV10 single points for the adatom's vibrations in the DFT code, 2 runs (73 atoms): 267 to 1,026 s each on 16 vCPUs (AMD EPYC, Intel Xeon).", "rev-vdW-DF2 relaxation of a clean slab, 2 runs (72 atoms): 22 to 269 s each on 16 vCPUs (AMD EPYC).", "rev-vdW-DF2 single point of a clean slab, with the search for lower states, in the DFT code (72 atoms): 230 s on 16 vCPUs (AMD EPYC).", "rev-vdW-DF2 states of a free atom in the DFT code (1 atoms): 42 s on 8 vCPUs (AMD EPYC).", "rev-vdW-DF2 points that settle a minimum, and its search for lower states, in the DFT code, 2 runs (73 atoms): 576 to 1,351 s each on 16 vCPUs (AMD EPYC 9755, Intel Xeon).", "rev-vdW-DF2 points that settle a saddle, and its search for lower states, in the DFT code (73 atoms): 723 s on 16 vCPUs (Intel Xeon 6975P-C).", "RPBE relaxation of a clean slab, 2 runs (72 atoms): 26 to 219 s each on 16 vCPUs (AMD EPYC).", "RPBE single point of a clean slab, with the search for lower states, in the DFT code (72 atoms): 207 s on 16 vCPUs (AMD EPYC).", "RPBE states of a free atom in the DFT code (1 atoms): 24 s on 8 vCPUs (AMD EPYC).", "RPBE points that settle a minimum, and its search for lower states, in the DFT code, 2 runs (73 atoms): 585 to 886 s each on 16 vCPUs (AMD EPYC 9755, Intel Xeon).", "RPBE points that settle a saddle, and its search for lower states, in the DFT code (73 atoms): 1,562 s on 16 vCPUs (Intel Xeon)."]}